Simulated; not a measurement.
{"series": "Ions by the loss of CO from Mn(CO)ₙ, in the gas", "what_changes": "the number of CO ligands, n", "about": "These values are gathered from the members' own records, and the series may have further members that aren't given here. A pair of members is compared in the methods that have both. The methods disagree on it if two put it in opposite orders, each by more than any stated margin, and it's otherwise too close to tell if one is within that margin. Signs are counted likewise. A percentage is null where the mean size is within the margin. Agreement between methods doesn't show that they're right.", "quantities": [{"quantity": "the threshold at 0 K of dissociative ionisation, in eV", "methods_and_checks": ["A threshold is the least energy that an electron has to bring for the parts at rest, with no barrier or resonance calculated, and a negative one means that the step gives out energy. Single points in PySCF, in a triple-zeta basis with diffuse functions (quadruple zeta for CCSD(T)), on ωB97X-D3(BJ) structures, with a shared spin–orbit shift and, unless the value is vertical, zero-point energy. A member may never have been made. Each ion has the lowest form that any start reached. Other isomers weren't searched for, and may lie lower. The check that follows covers only the members that are marked as within it. On 16 measured thresholds of dissociative ionisation (of halomethanes, three hydrides and three carbonyls), ωB97M-V is off by a mean of 0.25 eV (2.1%), which passes the limit of 3% that was set beforehand, as do its trends."], "members": [{"member": "e⁻ + Mn(CO) → Mn⁺ + CO + 2 e⁻", "note": "Mn(CO) has its CO only loosely held, 4.1 Å from Mn at the nearest, with no true bond.", "ωB97M-V": 7.57, "PBE0-D3(BJ)": 7.14, "r²SCAN-D4": 6.96, "B2GP-PLYP-D3(BJ)": 7.37, "CCSD(T)": 7.41}, {"member": "e⁻ + Mn(CO)2 → Mn(CO)⁺ + CO + 2 e⁻", "note": "CCSD(T) is unsure, since its triples move it by 1.10 eV for this value. In the reference determinant of CCSD(T), Mn(CO)2 is a mixture of spins (⟨S²⟩ is 4.17, against 3.75 for a pure quartet), which makes CCSD(T) and B2GP-PLYP-D3(BJ) less sure.", "ωB97M-V": 7.13, "PBE0-D3(BJ)": 7.69, "r²SCAN-D4": 8.51, "B2GP-PLYP-D3(BJ)": 7.35, "CCSD(T)": 7.12}, {"member": "e⁻ + Mn(CO)3 → Mn(CO)2⁺ + CO + 2 e⁻", "note": "ωB97M-V is 0.44 eV from CCSD(T) for this value, so the main value is unsure. CCSD(T) is unsure, since its triples move it by 0.84 eV for this value. Its own record has more doubts.", "ωB97M-V": 7.05, "PBE0-D3(BJ)": 7.61, "r²SCAN-D4": 8.33, "B2GP-PLYP-D3(BJ)": 7.21, "CCSD(T)": 7.49}, {"member": "e⁻ + Mn(CO)4 → Mn(CO)3⁺ + CO + 2 e⁻", "note": "ωB97M-V is 0.74 eV from CCSD(T) for this value, so the main value is unsure. CCSD(T) is unsure, since its triples move it by 1.48 eV for this value. Its own record has more doubts.", "ωB97M-V": 7.28, "PBE0-D3(BJ)": 7.96, "r²SCAN-D4": 8.97, "B2GP-PLYP-D3(BJ)": 8.64, "CCSD(T)": 8.02}, {"member": "e⁻ + Mn(CO)5 → Mn(CO)4⁺ + CO + 2 e⁻", "note": "The methods disagree on the spin of Mn(CO)4⁺: the triplet is lower in r²SCAN-D4 and B2GP-PLYP-D3(BJ), by up to 0.14 eV. The relaxed Mn(CO)4⁺ is taken as the quintet in every method. The methods disagree on the spin of Mn(CO)4⁺: the singlet is lower in r²SCAN-D4, by up to 0.07 eV. The relaxed Mn(CO)4⁺ is taken as the quintet in every method. Its own record has more doubts.", "ωB97M-V": 8.18, "PBE0-D3(BJ)": 8.91, "r²SCAN-D4": 9.96, "B2GP-PLYP-D3(BJ)": 10.51}], "agreement": {"margin": 0.05, "all methods": {"on_each_member's_sign": {"agree": 5, "disagree": 0}, "on_each_pair's_order": {"agree": 6, "disagree": 4}}, "PBE0-D3(BJ) against ωB97M-V": {"on_each_member's_sign": {"agree": 5, "disagree": 0}, "on_each_pair's_order": {"agree": 7, "disagree": 3}, "mean_difference": 0.42, "mean_absolute_difference_as_percent_of_the_mean_size": 8.0, "mean_absolute_difference_in_changes_between_members_as_percent_of_their_mean_size": 90.4}, "r²SCAN-D4 against ωB97M-V": {"on_each_member's_sign": {"agree": 5, "disagree": 0}, "on_each_pair's_order": {"agree": 7, "disagree": 3}, "mean_difference": 1.1, "mean_absolute_difference_as_percent_of_the_mean_size": 18.1, "mean_absolute_difference_in_changes_between_members_as_percent_of_their_mean_size": 192.2}, "B2GP-PLYP-D3(BJ) against ωB97M-V": {"on_each_member's_sign": {"agree": 5, "disagree": 0}, "on_each_pair's_order": {"agree": 8, "disagree": 1, "too_close_to_tell": 1}, "mean_difference": 0.774, "mean_absolute_difference_as_percent_of_the_mean_size": 11.5, "mean_absolute_difference_in_changes_between_members_as_percent_of_their_mean_size": 231.9}, "CCSD(T) against ωB97M-V": {"on_each_member's_sign": {"agree": 4, "disagree": 0}, "on_each_pair's_order": {"agree": 3, "disagree": 3}, "mean_difference": 0.252, "mean_absolute_difference_as_percent_of_the_mean_size": 4.7, "mean_absolute_difference_in_changes_between_members_as_percent_of_their_mean_size": 184.2}}}, {"quantity": "the threshold at 0 K of dissociative attachment, with the electron on what remains, in eV", "methods_and_checks": ["A threshold is the least energy that an electron has to bring for the parts at rest, with no barrier or resonance calculated, and a negative one means that the step gives out energy. Single points in PySCF, in a triple-zeta basis with diffuse functions (quadruple zeta for CCSD(T)), on ωB97X-D3(BJ) structures, with a shared spin–orbit shift and, unless the value is vertical, zero-point energy. A member may never have been made. Each ion has the lowest form that any start reached. Other isomers weren't searched for, and may lie lower. Thresholds of attachment aren't checked against measurements."], "members": [{"member": "e⁻ + Mn(CO)2 → Mn(CO)⁻ (rearranged) + CO", "note": "Mn(CO)⁻ has 1 new Mn–C contact at a bonding distance (2.06 Å). So this value isn't comparable with an intact ion's. CCSD(T) is unsure, since its triples move it by 0.79 eV for this value. In the reference determinant of CCSD(T), Mn(CO)2 is a mixture of spins (⟨S²⟩ is 4.17, against 3.75 for a pure quartet), which makes CCSD(T) and B2GP-PLYP-D3(BJ) less sure. Its own record has more doubts.", "ωB97M-V": -0.14, "PBE0-D3(BJ)": 0.53, "r²SCAN-D4": 1.12, "B2GP-PLYP-D3(BJ)": 0.51, "CCSD(T)": 0.06}, {"member": "e⁻ + Mn(CO)3 → Mn(CO)2⁻ + CO", "note": "The methods disagree on the spin of Mn(CO)2⁻: the quintet is lower in ωB97M-V, by up to 0.03 eV. The relaxed Mn(CO)2⁻ is taken as the triplet in every method. In the reference determinant of CCSD(T), Mn(CO)3 is a mixture of spins (⟨S²⟩ is 4.18, against 3.75 for a pure quartet), which makes CCSD(T) and B2GP-PLYP-D3(BJ) less sure. Its own record has more doubts.", "ωB97M-V": 0.19, "PBE0-D3(BJ)": 0.24, "r²SCAN-D4": 0.44, "B2GP-PLYP-D3(BJ)": 0.44, "CCSD(T)": 0.34}, {"member": "e⁻ + Mn(CO)4 → Mn(CO)3⁻ + CO", "note": "The methods disagree on the spin of Mn(CO)3⁻: the singlet is lower in B2GP-PLYP-D3(BJ), by up to 0.24 eV. The relaxed Mn(CO)3⁻ is taken as the triplet in every method. The double hybrid lies 1.54 eV outside the other functionals' range for this value. Either side may be wrong, as where one determinant describes a species badly. Its own record has more doubts.", "ωB97M-V": -0.06, "PBE0-D3(BJ)": -0.07, "r²SCAN-D4": 0.0, "B2GP-PLYP-D3(BJ)": 1.54, "CCSD(T)": 0.14}, {"member": "e⁻ + Mn(CO)5 → Mn(CO)4⁻ + CO", "ωB97M-V": -0.24, "PBE0-D3(BJ)": -0.31, "r²SCAN-D4": -0.46, "B2GP-PLYP-D3(BJ)": -0.78}], "agreement": {"margin": 0.05, "all methods": {"on_each_member's_sign": {"agree": 2, "disagree": 2}, "on_each_pair's_order": {"agree": 3, "disagree": 3}}, "PBE0-D3(BJ) against ωB97M-V": {"on_each_member's_sign": {"agree": 3, "disagree": 1}, "on_each_pair's_order": {"agree": 4, "disagree": 2}, "mean_difference": 0.16, "mean_absolute_difference_as_percent_of_the_mean_size": 127.0, "mean_absolute_difference_in_changes_between_members_as_percent_of_their_mean_size": 166.4}, "r²SCAN-D4 against ωB97M-V": {"on_each_member's_sign": {"agree": 2, "disagree": 1, "too_close_to_tell": 1}, "on_each_pair's_order": {"agree": 4, "disagree": 2}, "mean_difference": 0.338, "mean_absolute_difference_as_percent_of_the_mean_size": 284.1, "mean_absolute_difference_in_changes_between_members_as_percent_of_their_mean_size": 338.0}, "B2GP-PLYP-D3(BJ) against ωB97M-V": {"on_each_member's_sign": {"agree": 2, "disagree": 2}, "on_each_pair's_order": {"agree": 4, "disagree": 2}, "mean_difference": 0.49, "mean_absolute_difference_as_percent_of_the_mean_size": 482.5, "mean_absolute_difference_in_changes_between_members_as_percent_of_their_mean_size": 497.8}, "CCSD(T) against ωB97M-V": {"on_each_member's_sign": {"agree": 1, "disagree": 2}, "on_each_pair's_order": {"agree": 3, "disagree": 0}, "mean_difference": 0.183, "mean_absolute_difference_as_percent_of_the_mean_size": 141.0, "mean_absolute_difference_in_changes_between_members_as_percent_of_their_mean_size": 15.2}}}]}